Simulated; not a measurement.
{"formula": "Sr2ScSbO6", "space_group": "P2_1/c", "property": "orbital make-up of the electronic states", "method": {"name": "r²SCAN, with Löwdin's projections of the states", "program": "our DFT code", "known_error": "In our tests on 61 crystals, our DFT code and VASP agreed within 0.05 eV on a centre and 1 point on a share nine times in ten, but another choice of orbitals often changes a share by 10 to 60% of itself, and typically moves a centre by 0.1 eV, or by 0.3 for an early metal's d and 0.7 for a metal's p."}, "notes": ["Our DFT code projects the states on free atoms' orbitals, made orthogonal by Löwdin's method, and our own script averages over energy, so counts and shares are approximate.", "A shell's centre is the mean energy of the middle 80% of its filled states, over all its element's atoms, and its marks are the means around their 10% and 90% points. Its count includes its share of the bonds, so a formally empty shell has one too.", "What a shell has below the lowest energy that is counted, as in the 2s bands of N, O and F, is left out, so its count can be short.", "Energies are from the valence-band top, and states are counted down to −12 eV, or −17 for Sb 5s. A shell may have gaps between its marks, so its centre is a mean and needn't be a level. Weight in a distant band can pull a mark far out, and the centre too.", "The shares of the highest filled and the lowest empty state are means over any states that are degenerate with them. Those within 0.3 eV can differ, since a flatter band nearby can outweigh that state.", "The rest of the states lies in shells that aren't named, such as most elements' outer s, or in no orbital, as between the atoms. Most metals' empty p shells aren't projected on, so their neighbours' counts and shares take in part of that weight.", "The empty d shell of Sr is projected on for the shares, and not for the counts.", "The d shells of Sr and Sc are wide enough to take in part of the neighbours' states, so their weight in the filled states can be too high.", "These states are calculated without spin–orbit coupling, which would split Sb 5p.", "The remaining notes are on the crystal's structure and ground state.", "The gap in r²SCAN is typically 20 to 30% too narrow, by our tests."], "structure": {"cell": {"a": 5.7, "b": 5.689, "c": 9.848, "beta": 125.3}, "sites": [["Sr", "4e", 0.254, 0.0166, 0.7503], ["Sc", "2a", 0, 0, 0], ["Sb", "2d", 0.5, 0, 0.5], ["O", "4e", 0.2001, 0.0074, 0.2568], ["O", "4e", 0.2642, 0.7213, 0.0296], ["O", "4e", 0.3098, 0.2333, 0.0297]], "relaxed_in": "r²SCAN", "starting_structure": "a calculated one from the Materials Project"}, "values": {"filled_shells": {"Sc 3d": {"electrons_per_atom": 1.3, "centre_eV": -2.45, "lower_mark_eV": -4.6, "upper_mark_eV": -1.1}, "Sb 5s": {"electrons_per_atom": 0.7, "centre_eV": -7.37, "lower_mark_eV": -7.7, "upper_mark_eV": -7.2}, "Sb 5p": {"electrons_per_atom": 1.1, "centre_eV": -4.19, "lower_mark_eV": -4.6, "upper_mark_eV": -3.4}, "O 2p": {"electrons_per_atom": 5.2, "centre_eV": -1.77, "lower_mark_eV": -4.4, "upper_mark_eV": -0.4}}, "shares_within_0.3_eV_of_the_valence_band_top_percent": {"O 2p": 96, "Sr 4d": 2, "the rest": 1}, "shares_within_0.3_eV_of_the_conduction_band_bottom_percent": {"Sc 3d": 39, "Sb 5s": 30, "O 2p": 18, "Sr 4d": 1, "the rest": 12}, "shares_of_the_highest_filled_state_percent": {"O 2p": 96, "Sr 4d": 2, "Sc 3d": 1, "the rest": 1}, "shares_of_the_lowest_empty_state_percent": {"Sc 3d": 41, "Sb 5s": 31, "O 2p": 15, "Sr 4d": 1, "the rest": 12}}, "ground_state": {"method": "r²SCAN", "program": "our DFT code", "energy_above_hull_meV_per_atom": 0, "magnetic_order": "none"}, "run_times": {"this_property": ["Our DFT code, r²SCAN single point with density of states, 2 runs (20 atoms, 75 k-points, 700-point k-mesh for the density of states): 31 to 44 s each on 16 vCPUs (AMD EPYC).", "Of these, the runs added for the analysis of the shells used 12 vCPU-minutes.", "Of these, the runs added for the analysis of the band edges used 8.3 vCPU-minutes."]}}